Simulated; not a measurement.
{"formula": "Cu3CdFe4O12", "space_group": "Im-3", "property": "orbital make-up of the electronic states", "method": {"name": "r²SCAN+U (U = 3 eV on Cu and 2.5 eV on Fe), with Löwdin's projections of the states", "program": "our DFT code", "known_error": "In our tests on eleven compounds of Cr to Ni, VASP's U, which acts on other orbitals than our DFT code's, gave the d states 1 to 9 points more of the valence edge, in one made the lowest empty state another band's, and moved the d states' centre up by up to 0.4 eV and the anion's p down by up to 0.6 in the five where those were compared, while another choice of orbitals often changes a share by 10 to 60% of itself."}, "notes": ["Our DFT code projects the states on free atoms' orbitals, made orthogonal by Löwdin's method, and our own script averages over energy, so counts and shares are approximate.", "A shell's centre is the mean energy of the middle 80% of its filled states, over all its element's atoms, and its marks are the means around their 10% and 90% points. Its count includes its share of the bonds, so a formally empty shell has one too.", "What a shell has below the lowest energy that is counted, as in the 2s bands of N, O and F, is left out, so its count can be short.", "In our tests against measurement (in arXiv:1505.05245 and arXiv:2007.11150), r²SCAN put the d states of Zn and Cd 1.6 to 3.2 eV too high.", "Energies are from the Fermi level, and states are counted down to −12 eV, or −17 for Cd 4d. A shell may have gaps between its marks, so its centre is a mean and needn't be a level. Weight in a distant band can pull a mark far out, and the centre too.", "The U lowers the filled states of the shell that it acts on and raises the empty ones, so these figures depend on its size.", "Densities of states are of both spins, and are converged to about 5%, except beside narrow peaks and in dips. Those at the Fermi level are averaged over about 0.1 eV, so beside a steep edge they take in its tail.", "The rest of the states lies in shells that aren't named, such as most elements' outer s, or in no orbital, as between the atoms. Most metals' empty p shells aren't projected on, so their neighbours' counts and shares take in part of that weight.", "The remaining notes are on the crystal's structure and ground state.", "r²SCAN+U can choose the wrong magnetic order, or give one to a crystal that really has none."], "caution": "The crystal's structure or ground state is in some doubt; see the notes after the results.", "structure": {"cell": {"a": 7.344}, "sites": [["Cu", "6b", 0, 0.5, 0.5], ["Cd", "2a", 0, 0, 0], ["Fe", "8c", 0.25, 0.25, 0.25], ["O", "24g", 0, 0.1698, 0.3131]], "relaxed_in": "r²SCAN+U (U = 3 eV on Cu and 2.5 eV on Fe)", "starting_structure": "a calculated one from the Open Quantum Materials Database"}, "values": {"filled_shells": {"Cu 3d": {"electrons_per_atom": 9.1, "centre_eV": -4.3, "lower_mark_eV": -6.0, "upper_mark_eV": -2.3}, "Cd 4d": {"electrons_per_atom": 10.0, "centre_eV": -7.41, "lower_mark_eV": -7.7, "upper_mark_eV": -6.3}, "Fe 3d": {"electrons_per_atom": 5.6, "centre_eV": -5.98, "lower_mark_eV": -7.6, "upper_mark_eV": -2.1}, "O 2p": {"electrons_per_atom": 5.1, "centre_eV": -3.26, "lower_mark_eV": -6.5, "upper_mark_eV": -0.9}}, "states_at_the_fermi_level_per_eV_per_atom": 0.093, "mean_states_per_eV_per_atom_in_ranges_from_the_fermi_level": {"−1.5 to 0 eV": 0.63, "−0.3 to 0 eV": 0.17, "0 to 0.3 eV": 0.12, "0 to 1.5 eV": 0.23}, "shares_at_the_fermi_level_percent": {"O 2p": 70, "Fe 3d": 21, "Cu 3d": 5, "the rest": 4}, "states_at_the_fermi_level_per_eV_per_atom_of_its_element": {"Cu 3d": 0.032, "Cd 4d": 0.001, "Fe 3d": 0.097, "O 2p": 0.11}}, "ground_state": {"method": "r²SCAN+U", "program": "our DFT code", "energy_above_hull_meV_per_atom": 74, "magnetic_order": "ferrimagnetic"}, "notes_on_the_results": {"notes": ["Within 1.5 eV of the Fermi level the density of states, per eV and atom and averaged over about 0.1 eV, is highest (1.21) at −0.95 eV. It stays above half of that from −1.63 to −0.73 eV, which reaches beyond those 1.5 eV. Unaveraged, it is under 0.002, as in a gap or a very light band, from about +1.38 to +1.68 eV.", "The remaining notes are on the crystal's structure and ground state.", "In its magnetic order, a distortion strains the crystal by up to 0.4% and shifts atoms by up to 0.02 Å, which is averaged out in the structure that is given.", "The electrons with a U may settle in several states, and this is the lowest that a search found in this cell.", "The crystal comes out as a metal with its U, which suits insulators: a U favours moments, and an order of charges or orbitals that would open a gap can be missed."]}, "run_times": {"this_property": ["Our DFT code, r²SCAN+U single point with density of states (20 atoms, 7×7×7 k-mesh, 13×13×13 k-mesh for the density of states, spin-polarised): 2.3 min on 16 vCPUs (AMD EPYC)."]}}